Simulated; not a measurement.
{"formula": "C13H7Cl2FO2", "space_group": "P2_1", "property": "electric field gradients and quadrupole couplings", "method": {"name": "r²SCAN+rVV10", "program": "dft", "known_error": "In our tests on 74 crystals, 83 quadrupole couplings of various elements lay typically 10% from the measured ones, and within 25% four times in five, though small ones can be far off."}, "notes": ["The gradients are for atoms at rest. Vzz is the tensor's principal value of largest size. A coupling is the size of eQVzz/h, for the isotope's tabulated quadrupole moment Q (Stone, IAEA, INDC(NDS)-0833, 2021). A site's number counts its element's sites in the structure's order.", "Our tests had no ²H. Where water or a CH₃, NH₃ or NH₄ group turns, a measured coupling is an average, and can be far smaller.", "The remaining notes are on the crystal's structure and ground state.", "In a crystal of molecules, the gap in r²SCAN+rVV10 was typically 35 to 45% narrower than by G₀W₀ in our tests."], "caution": "Some of these results are doubtful; see the notes after them.", "structure": {"cell": {"a": 12.045, "b": 3.777, "c": 12.661, "beta": 104.29}, "sites": [["C", "2a", 0.0591, 0, 0.2862], ["C", "2a", 0.1097, 0.665, 0.1284], ["C", "2a", 0.1349, 0.4736, 0.6063], ["C", "2a", 0.1364, 0.5505, 0.7137], ["C", "2a", 0.1397, 0.855, 0.226], ["C", "2a", 0.189, 0.5649, 0.0716], ["C", "2a", 0.2267, 0.5809, 0.5659], ["C", "2a", 0.2267, 0.7302, 0.7812], ["C", "2a", 0.2563, 0.9291, 0.2679], ["C", "2a", 0.3031, 0.6483, 0.116], ["C", "2a", 0.3179, 0.7573, 0.6339], ["C", "2a", 0.3194, 0.8335, 0.7414], ["C", "2a", 0.3384, 0.8271, 0.2147], ["H", "2a", 0.0651, 0.3269, 0.5547], ["H", "2a", 0.1612, 0.4186, -0.0038], ["H", "2a", 0.2271, 0.5216, 0.4825], ["H", "2a", 0.2243, 0.7907, 0.8642], ["H", "2a", 0.2812, 0.0739, 0.344], ["H", "2a", 0.3904, 0.9758, 0.793], ["H", "2a", 0.428, 0.887, 0.2487], ["O", "2a", 0.0516, 0.4254, 0.762], ["O", "2a", 0.089, 0.1784, 0.3674], ["Cl", "2a", 0.4036, 0.515, 0.0474], ["Cl", "2a", 0.432, 0.8909, 0.5816], ["F", "2a", -0.0011, 0.0643, 0.9139]], "relaxed_in": "r²SCAN+rVV10", "starting_structure": "a measured one from the Crystallography Open Database"}, "values": {"sites": {"C1": {"Vzz_1e21_V_per_m2": -3.32, "asymmetry": 0.77}, "C2": {"Vzz_1e21_V_per_m2": -4.27, "asymmetry": 0.72}, "C3": {"Vzz_1e21_V_per_m2": 2.7, "asymmetry": 0.18}, "C4": {"Vzz_1e21_V_per_m2": -3.68, "asymmetry": 0.83}, "C5": {"Vzz_1e21_V_per_m2": -1.24, "asymmetry": 0.94}, "C6": {"Vzz_1e21_V_per_m2": 1.8, "asymmetry": 0.22}, "C7": {"Vzz_1e21_V_per_m2": 2.7, "asymmetry": 0.22}, "C8": {"Vzz_1e21_V_per_m2": 2.36, "asymmetry": 0.16}, "C9": {"Vzz_1e21_V_per_m2": 3.45, "asymmetry": 0.2}, "C10": {"Vzz_1e21_V_per_m2": -3.63, "asymmetry": 0.42}, "C11": {"Vzz_1e21_V_per_m2": -3.48, "asymmetry": 0.79}, "C12": {"Vzz_1e21_V_per_m2": 2.43, "asymmetry": 0.16}, "C13": {"Vzz_1e21_V_per_m2": 2.33, "asymmetry": 0.35}, "H1": {"Vzz_1e21_V_per_m2": 2.87, "asymmetry": 0.05, "isotope": "2H", "quadrupole_coupling_size_MHz": 0.198, "highest_NQR_line_MHz": 0.151}, "H2": {"Vzz_1e21_V_per_m2": 2.85, "asymmetry": 0.07, "isotope": "2H", "quadrupole_coupling_size_MHz": 0.197, "highest_NQR_line_MHz": 0.151}, "H3": {"Vzz_1e21_V_per_m2": 2.89, "asymmetry": 0.05, "isotope": "2H", "quadrupole_coupling_size_MHz": 0.2, "highest_NQR_line_MHz": 0.152}, "H4": {"Vzz_1e21_V_per_m2": 2.92, "asymmetry": 0.07, "isotope": "2H", "quadrupole_coupling_size_MHz": 0.202, "highest_NQR_line_MHz": 0.155}, "H5": {"Vzz_1e21_V_per_m2": 2.83, "asymmetry": 0.04, "isotope": "2H", "quadrupole_coupling_size_MHz": 0.195, "highest_NQR_line_MHz": 0.149}, "H6": {"Vzz_1e21_V_per_m2": 2.89, "asymmetry": 0.07, "isotope": "2H", "quadrupole_coupling_size_MHz": 0.2, "highest_NQR_line_MHz": 0.153}, "H7": {"Vzz_1e21_V_per_m2": 2.87, "asymmetry": 0.07, "isotope": "2H", "quadrupole_coupling_size_MHz": 0.198, "highest_NQR_line_MHz": 0.152}, "O1": {"Vzz_1e21_V_per_m2": 16.1, "asymmetry": 0.36, "isotope": "17O", "quadrupole_coupling_size_MHz": 9.94, "highest_NQR_line_MHz": 2.91}, "O2": {"Vzz_1e21_V_per_m2": -14.6, "asymmetry": 0.05, "isotope": "17O", "quadrupole_coupling_size_MHz": 9.04, "highest_NQR_line_MHz": 2.71}, "Cl1": {"Vzz_1e21_V_per_m2": 35.0, "asymmetry": 0.14, "Vzz_axis": "towards a neighbouring C", "isotope": "35Cl", "quadrupole_coupling_size_MHz": 69.1, "highest_NQR_line_MHz": 34.6}, "Cl2": {"Vzz_1e21_V_per_m2": 34.6, "asymmetry": 0.1, "Vzz_axis": "towards a neighbouring C", "isotope": "35Cl", "quadrupole_coupling_size_MHz": 68.3, "highest_NQR_line_MHz": 34.2}, "F": {"Vzz_1e21_V_per_m2": 27.9, "asymmetry": 0.25}}}, "ground_state": {"method": "r²SCAN+rVV10", "program": "dft", "energy_above_hull_meV_per_atom": 281, "magnetic_order": "none"}, "notes_on_the_results": {"notes": ["By Löwdin's projections, Cl1's p orbital along the axis of Vzz holds 1.27 electrons, and the two across it 1.93 each on average; Cl2's p orbital along the axis of Vzz holds 1.28 electrons, and the two across it 1.94 each on average. These counts move charge from anions to cations, so they compare only between sites with like neighbours, and to about 0.03 electron. In our tests such counts followed large changes of a gradient, but not always those of about 10%.", "Where the asymmetry is near 1, Vzz's sign and axis say little.", "The remaining notes are on the crystal's structure and ground state.", "Its volume ends 5% smaller than in the measured structure from which it began. The calculation leaves out thermal and zero-point expansion."]}, "run_times": {"this_property": ["r²SCAN+rVV10 single point with electric field gradients (50 atoms, 72 k-points): 16 s on 16 vCPUs (AMD EPYC).", "r²SCAN+rVV10 single point (50 atoms, 72 k-points): 26 s on 16 vCPUs (AMD EPYC).", "Together these used 11 vCPU-minutes."]}}